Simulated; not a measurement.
{"formula": "HfRh", "space_group": "Pm-3m", "property": "sound speeds, the Debye temperature, and rough estimates of the thermal conductivity", "method": {"name": "Christoffel's equation for sound, starting from the crystal as relaxed in LDA", "program": "dft", "run_in": "LDA", "by_quantity": ["Debye temperature, longitudinal speed of sound, transverse speed of sound: LDA, from the elastic constants"], "in_general": "The elastic constants, from strained cells in the ground state's own method, give the speeds and the Debye temperature. Cahill's model gives the conductivity of a glass, and Slack's formula a rough one for the crystal, with no scattering calculated and the anharmonicity guessed from Poisson's ratio. In our test on 51 measured crystals, with r²SCAN's elastic constants, Slack's was typically off by a factor of 2.6, either way. The ground state's own program gives the stresses. Our own scripts fit the elastic constants to them, and apply the published formulas."}, "structure": {"cell": {"a": 3.204}, "sites": [["Hf", "1a", 0, 0, 0], ["Rh", "1b", 0.5, 0.5, 0.5]], "relaxed_in": "LDA", "starting_structure": "a measured one from the Crystallography Open Database"}, "values": {"longitudinal_sound_speed_of_a_polycrystal_in_km/s": 4.07, "shear_sound_speed_of_a_polycrystal_in_km/s": 1.21, "Debye_mean_of_the_sound_speeds_in_km/s": 1.13, "highest_sound_speed_in_any_direction_in_km/s": 4.51, "lowest_sound_speed_in_any_direction_in_km/s": 0.35, "acoustic_impedance_of_a_polycrystal_in_MRayl": 57.8, "Debye_temperature_from_the_elastic_constants_in_K": 133, "least_lattice_thermal_conductivity_at_300_K_by_Cahill's_model_in_W/(m_K)": 0.52, "lattice_thermal_conductivity_at_300_K_by_Slack's_formula_in_W/(m_K)": null}, "notes_on_the_results": {"notes": ["Sound, from the elastic constants by the DFT code's LDA: in a polycrystal 4.07 km/s lengthwise and 1.21 in shear, from a bulk modulus of 207 GPa, a shear modulus of 20.7 GPa and a density of 14.21 g/cm³. Its acoustic impedance is 57.8 MRayl.", "The three waves' speeds in km/s are 3.84, 2.07 and 2.07 along a. Over all directions they range from 0.35 to 4.51.", "Debye temperature: 133 K, from a mean speed of 1.13 km/s, which is over the single crystal's directions and weights the slowest waves most.", "Cahill's model gives 0.52 W/(m K) at 300 K for the conductivity that its lattice would have as a glass, which is roughly the least that it could have.", "In LDA it is a metal, whose electrons carry and scatter heat, so Slack's estimate is left out."]}, "run_times": {"this_calculation": ["LDA relaxation in a fixed cell for the elastic constants, 2 runs (2 atoms, 25×25×25 k-mesh, 1 step): 5 to 7 s each on 16 vCPUs (AMD EPYC)."]}}